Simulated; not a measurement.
{"formula": "CaB4O7", "space_group": "P2_1/c", "property": "relaxed structure and ground state", "method": {"name": "r²SCAN+D3", "program": "dft", "in_general": "The crystal is relaxed with density functional theory in a plane-wave PAW code, using r²SCAN+D3, with spin. That is r²SCAN, a meta-GGA functional, with the D3(BJ) correction for dispersion forces. DFT starts from a learned potential's guess (PET-MAD or PET-OMat) where that lies near the starting structure, and from the starting structure too where the guess goes far. A few collinear magnetic orders are tried wherever a moment survives, and the relaxation keeps the starting symmetry unless such an order lowers it. All this is at 0 K, for perfectly ordered crystals, without zero-point energy, spin–orbit coupling or a Hubbard U. D3 adds an attraction between pairs of atoms, whose strength goes by their elements and their numbers of neighbours. It is used with Becke–Johnson damping and without its three-body term. D4 has one, but its pair terms differ too, since they depend on charges and have other fitted numbers. In the binding between layers, chains or molecules, that difference outweighed the triples in about half of 38 crystals that we compared. For some elements the pairs' strength can change abruptly with the number of neighbours, which put steps of up to 75 meV per atom in the energies of their measured crystals as we scaled the cells. Such steps turned up with Cr, Mn, Fe, Co, Ni, Ge, Mo, Tc, Ru, Pd, In, Sn, W, Re, Tl and Pb, though seldom with some of them."}, "structure": {"cell": {"a": 7.758, "b": 9.87, "c": 14.349, "beta": 121.64}, "sites": [["Ca", "4e", 0.0181, 0.1181, 0.3479], ["Ca", "4e", 0.3633, 0.0805, 0.0666], ["B", "4e", 0.0838, 0.5679, 0.6804], ["B", "4e", 0.1238, 0.7092, 0.549], ["B", "4e", 0.2226, 0.1068, 0.8014], ["B", "4e", 0.2263, 0.1806, 0.2092], ["B", "4e", 0.2761, 0.6721, 0.8669], ["B", "4e", 0.2915, 0.5857, 0.0343], ["B", "4e", 0.3049, 0.1064, 0.654], ["B", "4e", 0.4365, 0.7066, 0.5407], ["O", "4e", 0.0113, 0.147, 0.9276], ["O", "4e", 0.0702, 0.0235, 0.801], ["O", "4e", 0.1207, 0.6526, 0.0421], ["O", "4e", 0.1501, 0.2508, 0.2615], ["O", "4e", 0.1999, 0.0487, 0.178], ["O", "4e", 0.2192, 0.5765, 0.9151], ["O", "4e", 0.2203, 0.6689, 0.7597], ["O", "4e", 0.2582, 0.6364, 0.537], ["O", "4e", 0.2714, 0.0356, 0.7249], ["O", "4e", 0.3131, 0.0537, 0.57], ["O", "4e", 0.321, 0.2467, 0.6644], ["O", "4e", 0.3871, 0.7185, 0.4262], ["O", "4e", 0.3989, 0.1093, 0.9109], ["O", "4e", 0.4698, 0.6654, 0.0923]], "relaxed_in": "r²SCAN+D3", "starting_structure": "a measured one from the Crystallography Open Database", "before_relaxation": {"space_group": "P2_1/c", "cell": {"a": 7.85, "b": 9.95, "c": 14.381, "beta": 120.96}, "sites": [["Ca", "4e", 0.0176, 0.1179, 0.3476], ["Ca", "4e", 0.3633, 0.0809, 0.0667], ["B", "4e", 0.083, 0.568, 0.681], ["B", "4e", 0.131, 0.709, 0.551], ["B", "4e", 0.221, 0.108, 0.802], ["B", "4e", 0.224, 0.18, 0.208], ["B", "4e", 0.278, 0.673, 0.869], ["B", "4e", 0.29, 0.586, 0.035], ["B", "4e", 0.303, 0.106, 0.654], ["B", "4e", 0.436, 0.707, 0.541], ["O", "4e", 0.008, 0.147, 0.926], ["O", "4e", 0.069, 0.025, 0.802], ["O", "4e", 0.121, 0.654, 0.044], ["O", "4e", 0.149, 0.25, 0.261], ["O", "4e", 0.197, 0.049, 0.178], ["O", "4e", 0.219, 0.577, 0.916], ["O", "4e", 0.221, 0.668, 0.761], ["O", "4e", 0.259, 0.637, 0.538], ["O", "4e", 0.272, 0.037, 0.725], ["O", "4e", 0.31, 0.054, 0.57], ["O", "4e", 0.317, 0.248, 0.663], ["O", "4e", 0.386, 0.719, 0.426], ["O", "4e", 0.397, 0.11, 0.912], ["O", "4e", 0.471, 0.665, 0.093]]}}, "values": {"volume_Å3_per_atom": 9.74, "density_g_per_cm3": 2.77, "formation_energy_eV_per_atom": -2.822, "band_gap_eV": 6.46, "least_direct_gap_eV": 6.46, "magnetic_order": "none"}, "measured": ["The calculation began from the structure of COD 1531019 (Zayakina and Brovkin, Kristallografiya, 1977)."], "notes_on_the_results": {"notes": ["Relaxed CaB₄O₇: space group P2_1/c, 96 atoms in the primitive cell, 9.74 Å³ per atom, 2.77 g/cm³", "Neighbours: Ca1 has 8 O at 2.34 to 2.85 Å. Ca2 has 8 O (7 at 2.25 to 2.53 and 1 at 3.07 Å) [1 more O at 3.30 Å]. B1, B3, B6 and B8 have 4 O at 1.42 to 1.54 Å. B2, B4, B5 and B7 have 3 O at 1.34 to 1.40 Å. O1 and O13 have 2 B at 1.40 to 1.54 Å (116 to 129° apart) and 2 Ca at 2.41 to 2.60 Å. O2, O4, O5, O6, O11 and O12 have 2 B at 1.36 to 1.51 Å (118 to 137° apart) and 1 Ca at 2.32 to 2.53 Å. O3 and O8 have 2 B (1 at 1.35 to 1.37 and 1 at 1.52 to 1.54 Å) (117 to 120° apart) and 1 Ca at 2.25 to 2.36 Å. O7 and O10 have 2 B at 1.34 to 1.46 Å (124 to 129° apart) and 1 Ca at 2.69 to 2.85 Å. O9 has 2 B at 1.37 and 1.51 Å (121° apart) and 2 Ca at 2.44 and 3.07 Å. O14 has 2 B at 1.42 Å (109° apart). The shortest Ca–B distance is 2.83 Å and Ca–Ca 3.86 Å.", "Formation energy: −2.822 eV per atom, from fcc Ca (space group Fm-3m), α-rhombohedral B (space group R-3m) and O₂ molecules.", "Magnetism: no moments survive from a start with parallel spins.", "Band gap (r²SCAN+D3): 6.46 eV, direct, at Γ."]}, "run_times": {"this_calculation": ["The learned potential PET-MAD, first guess at the structure, which DFT may not use (96 atoms): 63 s on 4 vCPUs (AMD EPYC).", "r²SCAN+D3 single point, 2 runs (96 atoms): 42 s (54 k-points) and 52 s (12 k-points, spin-polarised) on 16 vCPUs.", "r²SCAN+D3 relaxation (96 atoms, 12 k-points, 7 steps): 40 s on 16 vCPUs (Intel Xeon).", "r²SCAN+D3 single point with band energies, 2 runs (96 atoms, 12 k-points): 14 s (bands at 5 k-points) and 61 s (bands at 55 k-points) on 16 vCPUs (AMD EPYC).", "s-dftd3, D3 dispersion energies at several volumes (96 atoms): 2 s on 4 vCPUs (AMD EPYC).", "Together these used 60 vCPU-minutes."]}}